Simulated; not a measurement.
{"formula": "CsNpI6", "space_group": "R-3m", "property": "electric field gradients and quadrupole couplings", "method": {"name": "r²SCAN+U (U = 1 eV on Np)", "program": "dft", "known_error": "In our tests on 74 crystals, none a known magnet or with a U, 83 quadrupole couplings lay typically 10% from the measured ones, but small ones can be far off, and in four salts with nearly degenerate d orbitals Fe's Mössbauer splittings were mostly 1.6 to 3 times too large."}, "notes": ["The gradients are for atoms at rest. Vzz is the tensor's principal value of largest size. A coupling is the size of eQVzz/h, for the isotope's tabulated quadrupole moment Q (Stone, IAEA, INDC(NDS)-0833, 2021).", "Spin–orbit coupling is left out, which can move the gradients at and beside Np and I. In our tests it moved some heavy elements' by next to nothing, and Bi's in Bi₂Se₃ by over half.", "The remaining notes are on the crystal's structure and ground state.", "The ground state's moments on neptunium are the spins alone, without the orbital moments that spin–orbit coupling brings. The real moments on neptunium, and their order, may be quite different, or they may vanish.", "r²SCAN+U can choose the wrong magnetic order, or give one to a crystal that really has none."], "caution": "Some of these results are doubtful; see the notes after them.", "values": {"sites": {"Cs": {"Vzz_1e21_V_per_m2": 1.71, "asymmetry": 0.37, "isotope": "133Cs", "quadrupole_coupling_size_MHz": 0.141, "highest_NQR_line_MHz": 0.03}, "Np": {"Vzz_1e21_V_per_m2": null}, "I": {"Vzz_1e21_V_per_m2": -20.1, "asymmetry": 0.53, "Vzz_axis": "at 87° to its shortest bond (to Np)", "isotope": "127I", "quadrupole_coupling_size_MHz": 335, "highest_NQR_line_MHz": 95.7}}}, "structure": {"cell": {"a": 11.175, "c": 10.824}, "sites": [["Cs", "3a", 0, 0, 0], ["Np", "3b", 0, 0, 0.5], ["I", "18h", 0.1243, 0.8757, 0.6632]], "relaxed_in": "r²SCAN+U (U = 1 eV on Np)", "starting_structure": "a calculated one from the Alexandria database"}, "ground_state": {"method": "r²SCAN+U", "program": "dft", "energy_above_hull_meV_per_atom": 113, "magnetic_order": "antiferromagnetic", "kind_of_order_is_decided_in_this_method": false}, "notes_on_the_results": {"notes": ["In 10²¹ V/m², Vzz comes out as −3.84 (asymmetry 0.11) at Np. That isn't given as a value, since the f shell may be partly filled, and this calculation can't be relied on for which of its orbitals are filled.", "By Löwdin's projections, I's p orbital along the axis of Vzz holds 1.83 electrons, and the two across it 1.67 each on average. These counts move charge from anions to cations, so they compare only between sites with like neighbours, and to about 0.03 electron. In our tests an imbalance of under 0.2 electron followed the gradient poorly.", "At Cs, a coarser mesh of k-points may change the gradient by up to a quarter, or by 0.04 × 10²¹ V/m² where it is small.", "The gradients are those of the magnetic state, whose order, uneven filling of the orbitals or slight distortion can give a site a gradient or an asymmetry that the structure's symmetry forbids. Where it makes a site's atoms differ, the largest is given. Vzz runs from −20.1 to −16.1 at I. An NQR line leaves out the hyperfine field of that order, which would split it.", "The remaining notes are on the crystal's structure and ground state.", "The magnetic order is undecided, since the lowest states are too close to rank with confidence.", "In its magnetic order, a distortion strains the crystal by up to 1.5% and shifts atoms by up to 0.07 Å, which is averaged out in the structure that is given.", "The electrons with a U may settle in several states, and this is the lowest that a search found in this cell.", "The crystal comes out as a metal with its U, which suits insulators: a U favours moments, and an order of charges or orbitals that would open a gap can be missed.", "Spin–orbit coupling takes the ground state's density of states at the Fermi level from 0.43 to 0.59 per eV per atom. So large a change may come from a sharp peak, and is then unreliable."]}, "run_times": {"this_property": ["r²SCAN+U single point with electric field gradients (16 atoms, 280 k-points, spin-polarised): 1.9 min on 32 vCPUs (AMD EPYC).", "r²SCAN+U single point with electric field gradients (16 atoms, 140 k-points, spin-polarised): 3.1 min on 16 vCPUs (Intel Xeon).", "r²SCAN+U single point (16 atoms, 144 k-points, spin-polarised): 5.3 min on 16 vCPUs (Intel Xeon).", "Together these used 3.3 vCPU-hours."]}}